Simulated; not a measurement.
{"formula": "Sr3Al2As4", "space_group": "C2/c", "property": "Seebeck coefficient against doping and temperature", "of": {"carriers": "holes"}, "method": {"name": "Boltzmann equation at a constant relaxation time, on HSE06's bands with spin–orbit coupling, as our own script fitted them to its levels and r²SCAN's", "program": "The DFT code and BoltzTraP2 26.3.1", "known_error": "In our only tests with gaps over 1 eV in r²SCAN, on three oxides and TiCoSb, whose gaps reach 2.2 eV, it fell short of all 14 measured coefficients, typically by a third."}, "notes": ["BoltzTraP2 interpolated the bands from 205 k-points that symmetry leaves distinct, and misses further points near the edges by about 2 meV.", "Each mass is that of one parabolic band with as many holes and the same conductivity or Seebeck coefficient.", "The values without an axis are for grains of all orientations side by side. In so low a symmetry the axes are the conductivity's principal ones, which are found anew at each doping and temperature.", "While one sign of carrier conducts, the coefficient depends on how the relaxation time changes with energy, and not on its length. The second set of values has scattering in proportion to the density of states, which in doped crystals missed measurements by more, nearly always falling short, and sometimes had the wrong sign.", "The highest power factor is sought among the dopings of 10¹⁷ to 10²¹ per cm³ that give the coefficient the carriers' own sign, and leave the Fermi level within 0.5 eV of the gap.", "Doping only moves the Fermi level in the static crystal's bands, which is crude at 10²¹ per cm³. Phonon drag and polarons are left out, and whether the crystal can be so doped or so heated isn't calculated.", "The remaining notes are on the crystal's structure and ground state.", "The gap in r²SCAN+rVV10 is typically 20 to 30% too narrow, by our tests."], "caution": "Some of these results are doubtful; see the notes after them.", "values": {"net_doping_per_cm3": [1e+18, 1e+19, 1e+20, 1e+21], "seebeck_coefficient_microvolt_per_K": {"300 K": [385, 198, 67, 15], "600 K": [486, 292, 125, 34], "900 K": [548, 352, 172, 56]}, "seebeck_coefficient_with_scattering_by_density_of_states_microvolt_per_K": {"300 K": [322, 141, 26, -24], "600 K": [416, 223, 63, -31], "900 K": [474, 278, 99, -27]}, "seebeck_coefficient_by_axis_microvolt_per_K": {"best conducting": {"300 K": [384, 197, 65, 18], "600 K": [482, 288, 120, 31], "900 K": [543, 347, 166, 46]}, "second": {"300 K": [390, 204, 74, 3], "600 K": [495, 301, 134, 27], "900 K": [558, 361, 180, 58]}, "third": {"300 K": [384, 198, 70, 21], "600 K": [490, 296, 133, 55], "900 K": [560, 364, 188, 88]}}, "conductivity_over_relaxation_time_1e18_per_ohm_m_s": {"300 K": [0.078, 0.75, 5.9, 25], "600 K": [0.065, 0.63, 5.3, 24], "900 K": [0.053, 0.52, 4.6, 22]}, "conductivity_over_relaxation_time_by_axis_1e18_per_ohm_m_s": {"best conducting": {"300 K": [0.16, 1.6, 12, 47], "600 K": [0.13, 1.3, 11, 44], "900 K": [0.11, 1.1, 9.0, 40]}, "second": {"300 K": [0.041, 0.4, 3.4, 16], "600 K": [0.036, 0.35, 3.1, 15], "900 K": [0.031, 0.3, 2.8, 14]}, "third": {"300 K": [0.03, 0.29, 2.3, 12], "600 K": [0.025, 0.25, 2.1, 12], "900 K": [0.021, 0.21, 1.9, 12]}}, "undoped_seebeck_coefficient_microvolt_per_K": {"900 K": 271}, "undoped_seebeck_coefficient_with_scattering_by_density_of_states_microvolt_per_K": {"900 K": 789}, "undoped_seebeck_coefficient_by_axis_microvolt_per_K": {"best conducting": {"900 K": 590}, "second": {"900 K": -169}, "third": {"900 K": -68}}, "undoped_conductivity_over_relaxation_time_1e18_per_ohm_m_s": {"900 K": 0.00011}, "undoped_conductivity_over_relaxation_time_by_axis_1e18_per_ohm_m_s": {"best conducting": {"900 K": 0.00019}, "second": {"900 K": 9.2e-05}, "third": {"900 K": 5.7e-05}}, "undoped_carriers_of_each_sign_per_cm3": {"900 K": 1400000000000000.0}, "fermi_level_below_the_valence_band_top_eV": {"300 K": [-0.05, 0.02, 0.15, 0.46], "600 K": [-0.16, -0.04, 0.13, 0.44], "900 K": [-0.31, -0.12, 0.09, 0.41]}, "conductivity_mass_in_electron_masses": {"300 K": [0.36, 0.38, 0.48, 1.1], "600 K": [0.44, 0.45, 0.53, 1.2], "900 K": [0.53, 0.54, 0.62, 1.3]}, "seebeck_mass_in_electron_masses": {"300 K": [0.43, 0.44, 0.49, 0.5], "600 K": [0.47, 0.48, 0.51, 0.57], "900 K": [0.51, 0.51, 0.54, 0.63]}, "highest_power_factor_over_relaxation_time_1e10_W_per_m_K2_s": {"300 K": 3.3, "600 K": 8.4, "900 K": 14}, "doping_at_that_power_factor_per_cm3": {"300 K": 3e+19, "600 K": 7e+19, "900 K": 1e+20}, "seebeck_coefficient_at_that_power_factor_microvolt_per_K": {"300 K": 136, "600 K": 146, "900 K": 156}, "gap_of_these_bands_eV": 1.74}, "structure": {"cell": {"a": 13.5, "b": 10.442, "c": 6.806, "beta": 90.48}, "sites": [["Sr", "4e", 0, 0.0982, 0.25], ["Sr", "8f", 0.1221, 0.3704, 0.5381], ["Al", "8f", 0.205, 0.1234, 0.9189], ["As", "8f", 0.116, 0.3245, 0.0245], ["As", "8f", 0.159, 0.0822, 0.5741]], "relaxed_in": "r²SCAN+rVV10", "starting_structure": "a calculated one from the Materials Project"}, "ground_state": {"method": "r²SCAN+rVV10", "program": "dft", "energy_above_hull_meV_per_atom": 0, "magnetic_order": "none"}, "notes_on_the_results": {"notes": ["The bands are r²SCAN's, corrected by a fit to HSE06's own levels at 35 k-points. Near the edges the fit misses a point that is left out of it by about 6 meV, on average.", "The bands have a gap of 1.74 eV, against a gap of 1.49 eV in r²SCAN with spin–orbit coupling.", "Within 0.3 eV of their top, the valence bands have maxima at Γ (one valley).", "The undoped values hang on the gap, and the coefficient above all on the assumption that electrons and holes have the same relaxation time. At 900 K they hold only for a perfect crystal, since a real one's defects can outnumber so few carriers. At 900 K the coefficient can be tens of μV/K off, since the sums count no state over 18 kT from the Fermi level. At 300 and 600 K the gap is too wide for the sums to give them."]}, "run_times": {"this_property": ["r²SCAN single point (18 atoms, 24 k-points): 7 s on 4 vCPUs (AMD EPYC).", "r²SCAN single point (18 atoms, 90 k-points): 14 s on 16 vCPUs (AMD EPYC).", "r²SCAN single point with band energies (18 atoms, 24 k-points, bands at 64 k-points): 16 s on 16 vCPUs (AMD EPYC).", "r²SCAN single point with band energies (18 atoms, 24 k-points, bands at 5 k-points): 12 s on 4 vCPUs (AMD EPYC).", "r²SCAN+SOC single point with band energies, 7 runs (18 atoms, 24 k-points): from 13 s (bands at 8 k-points) to 2.6 min (bands at 58 k-points) on 16 vCPUs, summing to 6.3 min.", "Gaussian-process model of a hybrid's correction to the bands, 3 runs: 2 s each on 4 vCPUs, summing to 6 s.", "HSE06+SOC single point with band energies, 3 runs (18 atoms, 8 k-points, light settings): from 1.7 min to 3.1 min (both of those: bands at 9 k-points) on 32 vCPUs (AMD EPYC), summing to 6.9 min.", "BoltzTraP2, band interpolation and Boltzmann transport (18 atoms, 13 bands, 205 irreducible k-points): 3 s on 4 vCPUs (AMD EPYC).", "BoltzTraP2, band interpolation and search for valleys (18 atoms, 13 bands, 205 irreducible k-points): 2 s on 4 vCPUs (AMD EPYC).", "Together these used 5.5 vCPU-hours."]}}